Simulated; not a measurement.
{"formula": "Cu2ZnGeTe2S2", "space_group": "C2", "property": "dielectric response", "method": {"name": "r²SCAN perturbation theory, at 0 K", "program": "dft"}, "notes": ["In our tests on crystals that have gaps under 1.5 eV and no Pb or Bi, the electronic permittivity was up to 40% off.", "Our six compounds of Cu had electronic permittivities 15 to 38% too high.", "The indices and the reflectance, at normal incidence, hold well below the gap and above the vibrations, and the polarisability is by Clausius and Mossotti's relation. A single permittivity is a mean over directions, and the single index and the reflectance follow from the mean electronic permittivity. The principal indices are listed lowest first, and the birefringence is their spread.", "Tensors have x along a and y in the plane of a and b, and a Born tensor is that of the atom at its site's listed position, with a row for each direction of the field.", "The listed frequencies are harmonic, at Γ and transverse, with each degenerate set given once. Stability away from Γ wasn't calculated.", "The static permittivity is for a cell that keeps its shape, so it leaves out any part from a piezoelectric strain.", "The values leave out spin–orbit coupling.", "The remaining notes are on the crystal's structure and ground state.", "r²SCAN puts Cu's and Ag's filled d levels too high, so such a compound's gap is typically 0.6 to 1.1 eV too narrow, and can close."], "caution": "Some of these results are doubtful; see the notes after them.", "structure": {"cell": {"a": 12.555, "b": 5.648, "c": 5.645, "beta": 115.85}, "sites": [["Cu", "4c", 0.2497, 0, 0.3055], ["Zn", "2a", 0, 0.5293, 0], ["Ge", "2b", 0, 0.964, 0.5], ["Te", "4c", 0.1364, 0.2413, 0.8805], ["S", "4c", 0.1242, 0.7493, 0.378]], "relaxed_in": "r²SCAN", "starting_structure": "a calculated one from the Open Quantum Materials Database"}, "values": {"static_permittivity": 14.3, "electronic_permittivity": 11.8, "ionic_permittivity": 2.5, "refractive_index": 3.43, "principal_refractive_indices": [3.284, 3.389, 3.621], "birefringence": 0.337, "reflectance_below_the_gap": 0.301, "electronic_polarisability_Å3_per_formula_unit": 33.6, "static_permittivity_tensor": [[15.1, 0, 0.2], [0, 14.6, 0], [0.2, 0, 13.3]], "electronic_permittivity_tensor": [[13.0, 0, 0.6], [0, 11.5, 0], [0.6, 0, 10.9]], "born_charges_e": [{"site": "Cu", "mean": 0.76, "tensor": [[0.55, -0.39, -0.09], [0.1, 0.88, -0.26], [-0.15, 0.22, 0.84]]}, {"site": "Zn", "mean": 2.24, "tensor": [[2.03, 0, -0.39], [0, 2.51, 0], [-0.17, 0, 2.18]]}, {"site": "Ge", "mean": 2.65, "tensor": [[2.72, 0, 0.18], [0, 2.56, 0], [-0.05, 0, 2.67]]}, {"site": "Te", "mean": -1.1, "tensor": [[-1.03, 0.64, 0.08], [0.82, -1.08, -0.43], [0.32, -0.2, -1.2]]}, {"site": "S", "mean": -2.1, "tensor": [[-1.91, 0.69, 0.11], [0.44, -2.34, -0.79], [-0.07, -0.6, -2.06]]}], "infrared_active_frequencies_cm-1": [66, 67, 83, 93, 96, 99, 134, 148, 159, 163, 165, 166, 186, 191, 230, 259, 278, 285, 291, 306, 328], "permittivity_that_each_adds": [0.0, 0.05, 0.07, 0.08, 0.0, 0.03, 0.04, 0.02, 0.36, 0.07, 0.01, 0.24, 0.13, 0.0, 0.06, 0.12, 0.33, 0.01, 0.35, 0.23, 0.3], "other_optical_frequencies_cm-1": [], "highest_polar_longitudinal_frequency_cm-1": 341}, "ground_state": {"method": "r²SCAN", "program": "dft", "energy_above_hull_meV_per_atom": 58, "magnetic_order": "none"}, "notes_on_the_results": {"notes": ["The k-mesh may be coarse for the vibrations. It wasn't refined further, since a small error in their forces would change the static permittivity by under 4%.", "The least direct gap is only 0.38 eV in r²SCAN, whose gaps are usually too narrow, so the electronic permittivity and the figures that follow from it may be too large. In our tests r²SCAN's ε∞ was 7% above measurement in GaAs, but 29% in Cu₂O, whose band edge has d states.", "Of the 2.50 that the ions add to the mean permittivity, 0.36 comes from the vibration at 159 cm⁻¹ (kinetic energy 53% Te, 29% Zn and 16% Cu), 0.35 from that at 291 cm⁻¹ (76% S and 16% Zn) and 0.33 from that at 278 cm⁻¹ (87% S). The polar vibrations' mean frequency, weighted by what each adds and taken over inverse squares, is 184 cm⁻¹. That leaves out those under 83 cm⁻¹, which together add only 0.05.", "The lowest optical vibration's kinetic energy is 41% Te, 33% Cu and 18% Zn, and the highest one's 73% S and 26% Ge."], "on_the_method": {"known_error": "In our tests against measurements, in r²SCAN, electronic permittivities over 5, in transition metals' compounds, were typically 16% too high (12 crystals), and static ones under 20 in those compounds were 13% off (10, mostly measured at room temperature)."}}, "run_times": {"this_property": ["r²SCAN DFPT Γ-point phonons, permittivity and Born charges with their ground state (8 atoms, 216 k-points, further k-points of its own for the field's response): 2.4 min on 16 vCPUs (AMD EPYC)."]}}